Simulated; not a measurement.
{"formula": "Ba3PtN", "space_group": "P2_1/m", "property": "Bader charges", "method": {"name": "r²SCAN+rVV10, with Bader's analysis of the density", "program": "our DFT code", "known_error": "In our tests on over 100 crystals, our DFT code's and VASP's mean charges of an element differed by 0.01 e in the median, and by about 0.3 e at most, in perchlorates, where our DFT code's match a calculation with all the electrons."}, "notes": ["Sites are numbered by element in the order of the structure's list, and are given only where an element's atoms differ by 0.05 e or more.", "A Bader charge is not an oxidation state: in a salt it's usually smaller, and in an alloy it also counts how the atoms share the space.", "Our own script averages the atoms' charges, and gives any maximum of the density on a bond between two like atoms of a non-metal or metalloid to those atoms.", "The values leave out spin–orbit coupling."], "caution": "Some of these results are doubtful; see the notes after them.", "values": {"mean_charges_e": null}, "structure": {"cell": {"a": 7.471, "b": 4.589, "c": 11.131, "beta": 104.81}, "sites": [["Ba", "2e", 0.1544, 0.25, 0.1013], ["Ba", "2e", 0.2739, 0.25, 0.7672], ["Ba", "2e", 0.7363, 0.25, 0.6132], ["Pt", "2e", 0.5104, 0.25, 0.3261], ["N", "2e", 0.9828, 0.25, 0.8362]], "relaxed_in": "r²SCAN+rVV10", "starting_structure": "a calculated one from the Alexandria database"}, "ground_state": {"method": "r²SCAN+rVV10", "program": "our DFT code", "energy_above_hull_meV_per_atom": 122, "magnetic_order": "ferromagnetic", "kind_of_order_is_decided_in_this_method": false}, "notes_on_the_results": {"notes": ["A run for this analysis departs from the ground state's: a moment differs by 0.19 μB. So one of the two isn't converged, or they are in different states. For that reason its figures, which follow, don't count as the crystal's values.", "Bader charges, in e, as each element's mean: Ba +1.14, Pt −1.60 and N −1.81.", "Where an element's atoms differ, their charges by site are: Ba1 +1.23, Ba2 +1.11 and Ba3 +1.07.", "The atoms' regions have mean volumes, in Å³, of: Ba 37.6, Pt 46.6 and N 25.2.", "The remaining notes are on the crystal's structure and ground state.", "The magnetic order is undecided, since a rougher run with opposed spins, which are slight within the atomic spheres, ended near or below parallel spins and wasn't followed up. DFT often gives a metal weak moments that the real one lacks, so this one's may not be real."]}, "run_times": {"this_property": ["Our DFT code, r²SCAN+rVV10 single point with Bader charges, 2 runs (10 atoms, 270 k-points, spin-polarised): 80 s to 2.9 min each on 16 vCPUs."]}}